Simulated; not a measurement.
{"formula": "ScAuSn", "space_group": "F-43m", "property": "point defect", "of": {"defect": "N on Sn's site"}, "method": {"name": "HSE06 supercell at one k-point, with the atoms held where r²SCAN left them after a search in PBEsol, and corrected for its size", "program": "VASP 6.6.1, with our DFT code for the band gap and the permittivities, our DFT code for the step to the valence-band top, and pydefect 0.10.1 for the correction", "known_error": "Twenty donors' levels were 0.13 eV from measured ones on average, but the eight deeper than 0.1 eV were 0.3 off and the worst 1.2. Any check of this hybrid's levels against measurement, here or in the notes, used r²SCAN's step from the supercell's highest filled level to the valence-band top. None was repeated with the hybrid's own step, which is used here. That step is calculated in our DFT code, and is taken to be the same in VASP."}, "notes": ["Charges from +1 to −1 were calculated, in a supercell of 48 atoms whose images lie 11.2 Å apart. There, at one mean-value k-point, away from Γ, VASP relaxed eleven defect structures with PBEsol, and then, with r²SCAN, the best at each charge that the defect held. A relaxation stops, often at its first step in the second functional, once it is predicted to gain under 4 meV more in the first or 8 meV in the second, and that gain is counted. One that runs out of steps may have up to 50 meV left. The size correction (after Kumagai and Oba) uses a static permittivity of 19.9.", "Only the nearest neighbours are listed, so longer bonds may be left out.", "A shallow level's depth isn't the hybrid's own, since the model takes its mass and permittivity from the study in r²SCAN.", "The remaining notes are on the crystal's structure and ground state.", "In an intermetallic compound, boride, carbide or silicide of a transition metal, the gap in r²SCAN can be too wide as well as too narrow.", "With spin–orbit coupling a gap in r²SCAN is usually too narrow, so it needn't be nearer the real one than the gap without."], "structure": {"cell": {"a": 6.464}, "sites": [["Sc", "4a", 0, 0, 0], ["Au", "4c", 0.25, 0.25, 0.25], ["Sn", "4b", 0.5, 0.5, 0.5]], "relaxed_in": "r²SCAN", "starting_structure": "a measured one from the Crystallography Open Database"}, "values": {"host_band_gap_eV": 0.31, "stable_charges": [0, -1], "transition_levels": [{"charges": "0/-1", "above_valence_band_eV": 0.03, "below_conduction_band_eV": 0.28, "kind": "shallow acceptor"}]}, "ground_state": {"method": "r²SCAN", "program": "our DFT code", "energy_above_hull_meV_per_atom": 0, "magnetic_order": "none"}, "notes_on_the_results": {"notes": ["VASP then ran HSE06 on two of the defect's structures and on the perfect cell, with the atoms held. Those are the states that were stable in r²SCAN or might become so, and the hybrid hasn't tested any other charge. The valence-band top is the perfect cell's highest level, moved by HSE06's own step from its k-point to the true top, and the gap of 0.3 eV is HSE06's by our DFT code. These values leave out spin–orbit coupling, which narrows the ground state's gap by 0.14 eV. The step from the perfect cell's highest filled level to the valence-band top is 0.42 eV, by two HSE06 runs in our DFT code on r²SCAN's structures: the perfect supercell at its one k-point, and the crystal's own cell on a k-mesh. Having only one k-point shifts that level, usually downwards through the exact exchange, and counting the step from it cancels that error.", "As the Fermi level rises through the gap, the defect's charge goes from 0 to −1. (0/−1) is shallow: no deeper state of its hole was found, and a hydrogen-like model with a calculated band mass of 0.82 free-electron masses binds it by roughly 0.028 eV. No positive state was found to be stable in the gap.", "Counting from the valence-band top, the study from r²SCAN's energies, in the same gap, has (0/−1) shallow, about 0.028 eV from the valence-band top by a hydrogen-like model.", "At a charge of −1, it has 3 Sc at 2.03 Å and 1 Au at 2.87 Å, where Sn had 4 Au at 2.80 Å and 6 Sc at 3.23 Å (of which 3 Sc are now 4.29 to 4.41 Å away and 3 Au are now 3.08 to 4.34 Å away), and lies 1.6 Å off the site, and 3 Sc atoms have moved 0.6 to 0.7 Å towards the defect's site."]}, "run_times": {"this_property": ["Our DFT code, r²SCAN single point (3 atoms, 5×5×5 k-mesh): 7 s on 4 vCPUs (AMD EPYC).", "Our DFT code, HSE06 single point with band energies (3 atoms, 6×6×6 k-mesh, bands at 1 k-point): 11 s on 16 vCPUs (AMD EPYC).", "Our DFT code, r²SCAN single point with band energies (3 atoms, 7×7×7 k-mesh, bands at 4 k-points): 8 s on 4 vCPUs (AMD EPYC).", "Our DFT code, r²SCAN DFPT Γ-point phonons, permittivity and Born charges with their ground state (3 atoms, 7×7×7 k-mesh, further k-points of its own for the field's response): 19 s on 4 vCPUs (AMD EPYC).", "pydefect, finite-size charge corrections, 11 runs: 2 to 3 s each on 4 vCPUs (AMD EPYC), summing to 25 s.", "Our DFT code, HSE06 single point of the perfect supercell for the step to the valence-band top (48 atoms, 1 k-point): 29 s on 16 vCPUs (Intel Xeon).", "Our DFT code, HSE06 single point with band edges for the step to the valence-band top (3 atoms, 392 k-points): 18 s on 16 vCPUs (Intel Xeon).", "Its runs, timed or not, include those on the perfect crystal, and the semilocal search for the defect's structures."]}}